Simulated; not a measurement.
{"formula": "YMgScS4", "space_group": "Imma", "property": "band gap under pressure", "method": {"name": "r²SCAN, from cells of slightly less and more volume with the shape and atoms relaxed, at 0 K", "program": "dft", "known_error": "In our tests of r²SCAN on nine mostly stiff crystals without moments, the gap's dE/d ln V was on average 1.0 eV from the measured one and its dE/dP 7 meV per GPa, though a soft crystal's error per GPa can be many times that."}, "notes": ["The remaining notes are on the crystal's structure and ground state.", "The gap in r²SCAN is typically 20 to 30% too narrow, by our tests."], "values": {"gap_slope_with_pressure_meV_per_GPa": -19.5, "gap_slope_with_log_volume_eV": 1.37, "least_direct_gap_slope_with_log_volume_eV": 1.37, "hydrostatic_bulk_modulus_GPa": 70.2}, "structure": {"cell": {"a": 7.642, "b": 7.774, "c": 10.908}, "sites": [["Y", "4a", 0, 0, 0], ["Mg", "4e", 0, 0.25, 0.6256], ["Sc", "4c", 0.25, 0.25, 0.25], ["S", "8h", 0, 0.0197, 0.2496], ["S", "8i", 0.246, 0.25, 0.0124]], "relaxed_in": "r²SCAN", "starting_structure": "a calculated one from the Alexandria database"}, "ground_state": {"method": "r²SCAN", "program": "dft", "energy_above_hull_meV_per_atom": 16, "band_gap_eV": 2.08, "magnetic_order": "none"}, "notes_on_the_results": {"notes": ["With 2% less and more volume (steps of 0.02 in ln V), and the shape and atoms relaxed, the pressure changes by +1.46 and −1.35 GPa, which is a bulk modulus of 70.2 GPa. Each 1% of volume changes a by 0.36%, b by 0.33% and c by 0.31%.", "The r²SCAN gap changes by −28 meV when squeezed and by +26 meV when stretched, so dE/d ln V is 1.37 eV and dE/dP is −19.5 meV per GPa.", "The gap stays direct, so the least direct gap has nearly the same slope."]}, "run_times": {"this_property": ["r²SCAN relaxation in a fixed cell, 6 runs (14 atoms, 5×5×5 k-mesh): from 12 s to 19 s (both of those: 2 steps) on 16 vCPUs, summing to 88 s.", "r²SCAN single point with band energies, 3 runs (14 atoms, 3×3×3 k-mesh, bands at 37 k-points): 13 to 17 s each on 4 vCPUs (AMD EPYC), summing to 46 s.", "Together these used 27 vCPU-minutes."]}}